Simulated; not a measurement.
{"formula": "C12H16Cl6N2O3", "space_group": "P2/c", "property": "Bader charges", "method": {"name": "r²SCAN+rVV10, with Bader's analysis of the density", "program": "our DFT code", "known_error": "In our tests on over 100 crystals, our DFT code's and VASP's mean charges of an element differed by 0.01 e in the median, and by about 0.3 e at most, in perchlorates, where our DFT code's match a calculation with all the electrons."}, "notes": ["Sites are numbered by element in the order of the structure's list, and are given only where an element's atoms differ by 0.05 e or more.", "A Bader charge is not an oxidation state: in a salt it's usually smaller, and in an alloy it also counts how the atoms share the space.", "Our own script averages the atoms' charges, and gives any maximum of the density on a bond between two like atoms of a non-metal or metalloid to those atoms.", "The remaining notes are on the crystal's structure and ground state.", "In a crystal of molecules, the gap in r²SCAN+rVV10 was typically 35 to 45% narrower than by G₀W₀ in our tests."], "structure": {"cell": {"a": 14.857, "b": 5.173, "c": 12.913, "beta": 109.17}, "sites": [["C", "4g", 0.2539, 0.2292, 0.0959], ["C", "4g", 0.2887, 0.0845, 0.1908], ["C", "4g", 0.3149, 0.3901, 0.0636], ["C", "4g", 0.3847, 0.0978, 0.252], ["C", "4g", 0.4113, 0.3964, 0.1239], ["C", "4g", 0.4482, 0.2493, 0.2189], ["H", "4g", 0.0196, 0.4503, 0.201], ["H", "4g", 0.0899, 0.1052, 0.3128], ["H", "4g", 0.1172, 0.149, 0.7691], ["H", "4g", 0.1188, 0.3847, 0.0358], ["H", "4g", 0.1213, 0.066, 0.0602], ["H", "4g", 0.1441, 0.1648, 0.9477], ["H", "4g", 0.2413, 0.037, 0.7176], ["H", "4g", 0.4584, 0.4806, 0.5973], ["O", "2e", 0, 0.3354, 0.25], ["O", "4g", 0.1366, 0.0361, 0.8333], ["N", "4g", 0.1542, 0.2134, 0.0314], ["Cl", "4g", 0.0715, 0.289, 0.6046], ["Cl", "4g", 0.27, 0.4144, 0.45], ["Cl", "4g", 0.4239, 0.0786, 0.8723]], "relaxed_in": "r²SCAN+rVV10", "starting_structure": "a measured one from the Crystallography Open Database"}, "values": {"mean_charges_e": {"C": 0.11, "H": 0.45, "O": -1.24, "N": -1.21, "Cl": -0.4}, "charges_of_unlike_sites_e": {"C1": 0.35, "C2": 0.05, "C3": 0.09, "C4": 0.07, "C5": 0.03, "C6": 0.05, "H1": 0.61, "H2": 0.63, "H3": 0.6, "H4": 0.5, "H5": 0.49, "H6": 0.56, "H7": 0.13, "H8": 0.1, "Cl1": -0.75, "Cl2": -0.2, "Cl3": -0.23}, "mean_basin_volumes_Å3": {"C": 10.5, "H": 3.2, "O": 20.1, "N": 13.1, "Cl": 32.4}}, "ground_state": {"method": "r²SCAN+rVV10", "program": "our DFT code", "energy_above_hull_meV_per_atom": 174, "magnetic_order": "none"}, "notes_on_the_results": {"notes": ["The basins leave out 2% of the cell, where the density is under 0.001 electrons per bohr³."]}, "run_times": {"this_property": ["Our DFT code, r²SCAN+rVV10 single point with Bader charges (78 atoms, 48 k-points): 43 s on 16 vCPUs (AMD EPYC)."]}}